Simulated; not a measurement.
{"series": "on several surfaces: first SnI₄ binds at X–H and loses I as HI; and in this step H₂O replaces the grafted group's I with OH, releasing HI", "what_changes": "the surface", "about": "These values are gathered from the members' own records, and the series may have further members that aren't given here. A pair of members is compared in the methods that have both. The methods disagree on it if two put it in opposite orders, each by more than any stated margin, and it's otherwise too close to tell if one is within that margin. Signs are counted likewise. A percentage is null where the mean size is within the margin. Agreement between methods doesn't show that they're right.", "quantities": [{"quantity": "the barrier from the lowest earlier minimum on the surface to the saddle, in eV", "methods_and_checks": [{"for": ["amorphous InGaZnO₄ with 6.9 OH per nm²", "hydroxylated rutile SnO₂(110), with 4.7 terminal OH and 4.7 bridging OH per nm²"], "about": "Plane-wave PAW DFT on slabs in VASP 6.6.1, with no zero-point terms. A learned potential proposed the structures, r²SCAN+rVV10 converged them, and any other method is a single point on those. This sort of step missed our check against measurements. Against 4 measured apparent activation energies, of silanes with silica's OH and of water with Al–CH₃, with zero-point terms added, r²SCAN+rVV10 was off by 0.27 eV on average (31% of their mean size), and too low in 2. On the same structures the error was 0.26 eV (30%) in HSE06-D3(BJ), 0.28 eV (33%) in rev-vdW-DF2, 0.48 eV (56%) in RPBE. Of 5 differences over 0.3 eV between those cases, r²SCAN+rVV10 had the right sign in 3, and was off by 0.45 eV (55%) on average. One reference was measured in supercritical CO₂, and one is our slope through two measured rates. No barrier of a metal precursor, or on a nitride, was checked. As a rough test of energies, one molecule's ligand exchanges in r²SCAN+rVV10 released this share of a whole cycle's measured heat, which includes the film's condensation: 72% for Al₂O₃. These checks, and any counts of repeated searches, are from calculations in our DFT code, another code. On our DFT code's structures for 81 cases, VASP's barriers and energies differed from that code's by a mean 0.016 eV in r²SCAN+rVV10 (1.4% of their mean size), by 0.009 eV or less in HSE06-D3(BJ) and RPBE (under 1%), and by 0.031 eV in rev-vdW-DF2 (3%). In the 38 quickest of 64 cases that were repeated whole, r²SCAN+rVV10's values differed by a median 0.013 eV (1%). But three of those searches ended with another path or site, and had values up to fourfold, or 1.5 eV, apart. RPBE has no dispersion term, so can put a state that dispersion binds, as it does a large adsorbed molecule, far too high. The methods' agreement is therefore also counted without it."}, {"for": ["α-cristobalite SiO₂(101) with 4.9 single silanols per nm²"], "about": "Plane-wave PAW DFT on slabs in VASP 6.6.1, with no zero-point terms. A learned potential proposed the structures, r²SCAN+rVV10 converged them, and any other method is a single point on those. This sort of step missed our check against measurements. Against 4 measured apparent activation energies, of silanes with silica's OH and of water with Al–CH₃, with zero-point terms added, r²SCAN+rVV10 was off by 0.27 eV on average (31% of their mean size), and too low in 2. On the same structures the error was 0.26 eV (30%) in HSE06-D3(BJ), 0.28 eV (33%) in rev-vdW-DF2, 0.48 eV (56%) in RPBE. Of 5 differences over 0.3 eV between those cases, r²SCAN+rVV10 had the right sign in 3, and was off by 0.45 eV (55%) on average. One reference was measured in supercritical CO₂, and one is our slope through two measured rates. No barrier of a metal precursor, or on a nitride, was checked. As a rough test of energies, one molecule's ligand exchanges in r²SCAN+rVV10 released this share of a whole cycle's measured heat, which includes the film's condensation: 72% for Al₂O₃. These checks, and any counts of repeated searches, are from calculations in our DFT code, another code. On our DFT code's structures for 81 cases, VASP's barriers and energies differed from that code's by a mean 0.016 eV in r²SCAN+rVV10 (1.4% of their mean size), by 0.009 eV or less in HSE06-D3(BJ) and RPBE (under 1%), and by 0.031 eV in rev-vdW-DF2 (3%). In the 38 quickest of 64 cases that were repeated whole, r²SCAN+rVV10's values differed by a median 0.013 eV (1%). But three of those searches ended with another path or site, and had values up to fourfold, or 1.5 eV, apart. RPBE has no dispersion term, so can put a state that dispersion binds, as it does a large adsorbed molecule, far too high. The methods' agreement is therefore also counted without it. A value “on a cluster” is a hybrid's on the slab, corrected to the named method on a cluster that is cut from it, and so isn't independent of that hybrid's."}], "members": [{"member": "amorphous InGaZnO₄ with 6.9 OH per nm²", "note": "Its own record lists a doubt. It lies at whichever site of one amorphous patch its own search chose, so a difference from another member can be that of their sites.", "r²SCAN+rVV10": 1.27, "HSE06-D3(BJ)": 1.26, "rev-vdW-DF2": 1.05, "RPBE": 0.53}, {"member": "hydroxylated rutile SnO₂(110), with 4.7 terminal OH and 4.7 bridging OH per nm²", "note": "Its own record lists a doubt. Its saddle is very loose, or another motion's.", "r²SCAN+rVV10": 1.18, "HSE06-D3(BJ)": 1.32, "rev-vdW-DF2": 1.16, "RPBE": 0.9}, {"member": "α-cristobalite SiO₂(101) with 4.9 single silanols per nm²", "note": "Its own record lists a doubt. Its saddle is very loose, or another motion's.", "r²SCAN+rVV10": 1.14, "CCSD(T) on a cluster": 1.26, "HSE06-D3(BJ)": 1.15, "rev-vdW-DF2": 1.06, "RPBE": 1.05, "ωB97M-V on a cluster": 1.24}], "agreement": {"margin": 0.03, "all methods but RPBE and CCSD(T) on a cluster and ωB97M-V on a cluster": {"on_each_member's_sign": {"agree": 3, "disagree": 0}, "on_each_pair's_order": {"agree": 1, "disagree": 1, "too_close_to_tell": 1}}, "all methods": {"on_each_member's_sign": {"agree": 3, "disagree": 0}, "on_each_pair's_order": {"agree": 0, "disagree": 3}}, "HSE06-D3(BJ) against r²SCAN+rVV10": {"on_each_member's_sign": {"agree": 3, "disagree": 0}, "on_each_pair's_order": {"agree": 2, "disagree": 1}, "mean_difference": 0.0467, "mean_absolute_difference_as_percent_of_the_mean_size": 4.5, "mean_absolute_difference_in_changes_between_members_as_percent_of_their_mean_size": 115.4}, "rev-vdW-DF2 against r²SCAN+rVV10": {"on_each_member's_sign": {"agree": 3, "disagree": 0}, "on_each_pair's_order": {"agree": 1, "disagree": 1, "too_close_to_tell": 1}, "mean_difference": -0.107, "mean_absolute_difference_as_percent_of_the_mean_size": 8.9, "mean_absolute_difference_in_changes_between_members_as_percent_of_their_mean_size": 153.8}, "RPBE against r²SCAN+rVV10": {"on_each_member's_sign": {"agree": 3, "disagree": 0}, "on_each_pair's_order": {"agree": 0, "disagree": 3}, "mean_difference": -0.37, "mean_absolute_difference_as_percent_of_the_mean_size": 30.9, "mean_absolute_difference_in_changes_between_members_as_percent_of_their_mean_size": 500.0}}}, {"quantity": "the largest rise on the whole way from the reactants to the products, any desorption included, in eV", "methods_and_checks": [{"for": ["amorphous InGaZnO₄ with 6.9 OH per nm²", "hydroxylated rutile SnO₂(110), with 4.7 terminal OH and 4.7 bridging OH per nm²"], "about": "Plane-wave PAW DFT on slabs in VASP 6.6.1, with no zero-point terms. A learned potential proposed the structures, r²SCAN+rVV10 converged them, and any other method is a single point on those. This sort of step missed our check against measurements. Against 4 measured apparent activation energies, of silanes with silica's OH and of water with Al–CH₃, with zero-point terms added, r²SCAN+rVV10 was off by 0.27 eV on average (31% of their mean size), and too low in 2. On the same structures the error was 0.26 eV (30%) in HSE06-D3(BJ), 0.28 eV (33%) in rev-vdW-DF2, 0.48 eV (56%) in RPBE. Of 5 differences over 0.3 eV between those cases, r²SCAN+rVV10 had the right sign in 3, and was off by 0.45 eV (55%) on average. One reference was measured in supercritical CO₂, and one is our slope through two measured rates. No barrier of a metal precursor, or on a nitride, was checked. As a rough test of energies, one molecule's ligand exchanges in r²SCAN+rVV10 released this share of a whole cycle's measured heat, which includes the film's condensation: 72% for Al₂O₃. These checks, and any counts of repeated searches, are from calculations in our DFT code, another code. On our DFT code's structures for 81 cases, VASP's barriers and energies differed from that code's by a mean 0.016 eV in r²SCAN+rVV10 (1.4% of their mean size), by 0.009 eV or less in HSE06-D3(BJ) and RPBE (under 1%), and by 0.031 eV in rev-vdW-DF2 (3%). In the 38 quickest of 64 cases that were repeated whole, r²SCAN+rVV10's values differed by a median 0.013 eV (1%). But three of those searches ended with another path or site, and had values up to fourfold, or 1.5 eV, apart. RPBE has no dispersion term, so can put a state that dispersion binds, as it does a large adsorbed molecule, far too high. The methods' agreement is therefore also counted without it."}, {"for": ["α-cristobalite SiO₂(101) with 4.9 single silanols per nm²"], "about": "Plane-wave PAW DFT on slabs in VASP 6.6.1, with no zero-point terms. A learned potential proposed the structures, r²SCAN+rVV10 converged them, and any other method is a single point on those. This sort of step missed our check against measurements. Against 4 measured apparent activation energies, of silanes with silica's OH and of water with Al–CH₃, with zero-point terms added, r²SCAN+rVV10 was off by 0.27 eV on average (31% of their mean size), and too low in 2. On the same structures the error was 0.26 eV (30%) in HSE06-D3(BJ), 0.28 eV (33%) in rev-vdW-DF2, 0.48 eV (56%) in RPBE. Of 5 differences over 0.3 eV between those cases, r²SCAN+rVV10 had the right sign in 3, and was off by 0.45 eV (55%) on average. One reference was measured in supercritical CO₂, and one is our slope through two measured rates. No barrier of a metal precursor, or on a nitride, was checked. As a rough test of energies, one molecule's ligand exchanges in r²SCAN+rVV10 released this share of a whole cycle's measured heat, which includes the film's condensation: 72% for Al₂O₃. These checks, and any counts of repeated searches, are from calculations in our DFT code, another code. On our DFT code's structures for 81 cases, VASP's barriers and energies differed from that code's by a mean 0.016 eV in r²SCAN+rVV10 (1.4% of their mean size), by 0.009 eV or less in HSE06-D3(BJ) and RPBE (under 1%), and by 0.031 eV in rev-vdW-DF2 (3%). In the 38 quickest of 64 cases that were repeated whole, r²SCAN+rVV10's values differed by a median 0.013 eV (1%). But three of those searches ended with another path or site, and had values up to fourfold, or 1.5 eV, apart. RPBE has no dispersion term, so can put a state that dispersion binds, as it does a large adsorbed molecule, far too high. The methods' agreement is therefore also counted without it. A value “on a cluster” is a hybrid's on the slab, corrected to the named method on a cluster that is cut from it, and so isn't independent of that hybrid's."}], "members": [{"member": "amorphous InGaZnO₄ with 6.9 OH per nm²", "note": "Its own record lists a doubt. It lies at whichever site of one amorphous patch its own search chose, so a difference from another member can be that of their sites.", "r²SCAN+rVV10": 1.5, "HSE06-D3(BJ)": 1.59, "rev-vdW-DF2": 1.32, "RPBE": 0.58}, {"member": "hydroxylated rutile SnO₂(110), with 4.7 terminal OH and 4.7 bridging OH per nm²", "note": "Its own record lists a doubt.", "r²SCAN+rVV10": 1.45, "HSE06-D3(BJ)": 1.67, "rev-vdW-DF2": 1.43, "RPBE": 0.91}, {"member": "α-cristobalite SiO₂(101) with 4.9 single silanols per nm²", "note": "Its own record lists a doubt.", "r²SCAN+rVV10": 1.49, "CCSD(T) on a cluster": 1.4, "HSE06-D3(BJ)": 1.58, "rev-vdW-DF2": 1.36, "RPBE": 1.05, "ωB97M-V on a cluster": 1.52}], "agreement": {"margin": 0.03, "all methods but RPBE and CCSD(T) on a cluster and ωB97M-V on a cluster": {"on_each_member's_sign": {"agree": 3, "disagree": 0}, "on_each_pair's_order": {"agree": 0, "disagree": 2, "too_close_to_tell": 1}}, "all methods": {"on_each_member's_sign": {"agree": 3, "disagree": 0}, "on_each_pair's_order": {"agree": 0, "disagree": 2, "too_close_to_tell": 1}}, "HSE06-D3(BJ) against r²SCAN+rVV10": {"on_each_member's_sign": {"agree": 3, "disagree": 0}, "on_each_pair's_order": {"agree": 0, "disagree": 2, "too_close_to_tell": 1}, "mean_difference": 0.133, "mean_absolute_difference_as_percent_of_the_mean_size": 9.0, "mean_absolute_difference_in_changes_between_members_as_percent_of_their_mean_size": 260.0}, "rev-vdW-DF2 against r²SCAN+rVV10": {"on_each_member's_sign": {"agree": 3, "disagree": 0}, "on_each_pair's_order": {"agree": 0, "disagree": 2, "too_close_to_tell": 1}, "mean_difference": -0.11, "mean_absolute_difference_as_percent_of_the_mean_size": 7.4, "mean_absolute_difference_in_changes_between_members_as_percent_of_their_mean_size": 320.0}, "RPBE against r²SCAN+rVV10": {"on_each_member's_sign": {"agree": 3, "disagree": 0}, "on_each_pair's_order": {"agree": 1, "disagree": 1, "too_close_to_tell": 1}, "mean_difference": -0.633, "mean_absolute_difference_as_percent_of_the_mean_size": 42.8, "mean_absolute_difference_in_changes_between_members_as_percent_of_their_mean_size": 960.0}}}, {"quantity": "the saddle's energy from the gas, in eV", "methods_and_checks": [{"for": ["amorphous InGaZnO₄ with 6.9 OH per nm²", "hydroxylated rutile SnO₂(110), with 4.7 terminal OH and 4.7 bridging OH per nm²"], "about": "Plane-wave PAW DFT on slabs in VASP 6.6.1, with no zero-point terms. A learned potential proposed the structures, r²SCAN+rVV10 converged them, and any other method is a single point on those. This sort of step missed our check against measurements. Against 4 measured apparent activation energies, of silanes with silica's OH and of water with Al–CH₃, with zero-point terms added, r²SCAN+rVV10 was off by 0.27 eV on average (31% of their mean size), and too low in 2. On the same structures the error was 0.26 eV (30%) in HSE06-D3(BJ), 0.28 eV (33%) in rev-vdW-DF2, 0.48 eV (56%) in RPBE. Of 5 differences over 0.3 eV between those cases, r²SCAN+rVV10 had the right sign in 3, and was off by 0.45 eV (55%) on average. One reference was measured in supercritical CO₂, and one is our slope through two measured rates. No barrier of a metal precursor, or on a nitride, was checked. As a rough test of energies, one molecule's ligand exchanges in r²SCAN+rVV10 released this share of a whole cycle's measured heat, which includes the film's condensation: 72% for Al₂O₃. These checks, and any counts of repeated searches, are from calculations in our DFT code, another code. On our DFT code's structures for 81 cases, VASP's barriers and energies differed from that code's by a mean 0.016 eV in r²SCAN+rVV10 (1.4% of their mean size), by 0.009 eV or less in HSE06-D3(BJ) and RPBE (under 1%), and by 0.031 eV in rev-vdW-DF2 (3%). In the 38 quickest of 64 cases that were repeated whole, r²SCAN+rVV10's values differed by a median 0.013 eV (1%). But three of those searches ended with another path or site, and had values up to fourfold, or 1.5 eV, apart. RPBE has no dispersion term, so can put a state that dispersion binds, as it does a large adsorbed molecule, far too high. The methods' agreement is therefore also counted without it."}, {"for": ["α-cristobalite SiO₂(101) with 4.9 single silanols per nm²"], "about": "Plane-wave PAW DFT on slabs in VASP 6.6.1, with no zero-point terms. A learned potential proposed the structures, r²SCAN+rVV10 converged them, and any other method is a single point on those. This sort of step missed our check against measurements. Against 4 measured apparent activation energies, of silanes with silica's OH and of water with Al–CH₃, with zero-point terms added, r²SCAN+rVV10 was off by 0.27 eV on average (31% of their mean size), and too low in 2. On the same structures the error was 0.26 eV (30%) in HSE06-D3(BJ), 0.28 eV (33%) in rev-vdW-DF2, 0.48 eV (56%) in RPBE. Of 5 differences over 0.3 eV between those cases, r²SCAN+rVV10 had the right sign in 3, and was off by 0.45 eV (55%) on average. One reference was measured in supercritical CO₂, and one is our slope through two measured rates. No barrier of a metal precursor, or on a nitride, was checked. As a rough test of energies, one molecule's ligand exchanges in r²SCAN+rVV10 released this share of a whole cycle's measured heat, which includes the film's condensation: 72% for Al₂O₃. These checks, and any counts of repeated searches, are from calculations in our DFT code, another code. On our DFT code's structures for 81 cases, VASP's barriers and energies differed from that code's by a mean 0.016 eV in r²SCAN+rVV10 (1.4% of their mean size), by 0.009 eV or less in HSE06-D3(BJ) and RPBE (under 1%), and by 0.031 eV in rev-vdW-DF2 (3%). In the 38 quickest of 64 cases that were repeated whole, r²SCAN+rVV10's values differed by a median 0.013 eV (1%). But three of those searches ended with another path or site, and had values up to fourfold, or 1.5 eV, apart. RPBE has no dispersion term, so can put a state that dispersion binds, as it does a large adsorbed molecule, far too high. The methods' agreement is therefore also counted without it. A value “on a cluster” is a hybrid's on the slab, corrected to the named method on a cluster that is cut from it, and so isn't independent of that hybrid's."}], "members": [{"member": "amorphous InGaZnO₄ with 6.9 OH per nm²", "note": "Its own record lists a doubt. It lies at whichever site of one amorphous patch its own search chose, so a difference from another member can be that of their sites.", "r²SCAN+rVV10": 0.24, "HSE06-D3(BJ)": 0.46, "rev-vdW-DF2": 0.24, "RPBE": 0.58}, {"member": "hydroxylated rutile SnO₂(110), with 4.7 terminal OH and 4.7 bridging OH per nm²", "note": "Its own record lists a doubt. Its saddle is very loose, or another motion's.", "r²SCAN+rVV10": 0.48, "HSE06-D3(BJ)": 0.63, "rev-vdW-DF2": 0.55, "RPBE": 0.76}, {"member": "α-cristobalite SiO₂(101) with 4.9 single silanols per nm²", "note": "Its own record lists a doubt. Its saddle is very loose, or another motion's.", "r²SCAN+rVV10": 0.26, "CCSD(T) on a cluster": 0.56, "HSE06-D3(BJ)": 0.4, "rev-vdW-DF2": 0.36, "RPBE": 0.86, "ωB97M-V on a cluster": 0.45}], "agreement": {"margin": 0.03, "all methods but RPBE and CCSD(T) on a cluster and ωB97M-V on a cluster": {"on_each_member's_sign": {"agree": 3, "disagree": 0}, "on_each_pair's_order": {"agree": 2, "disagree": 1}}, "all methods": {"on_each_member's_sign": {"agree": 3, "disagree": 0}, "on_each_pair's_order": {"agree": 1, "disagree": 2}}, "HSE06-D3(BJ) against r²SCAN+rVV10": {"on_each_member's_sign": {"agree": 3, "disagree": 0}, "on_each_pair's_order": {"agree": 2, "disagree": 0, "too_close_to_tell": 1}, "mean_difference": 0.17, "mean_absolute_difference_as_percent_of_the_mean_size": 52.0, "mean_absolute_difference_in_changes_between_members_as_percent_of_their_mean_size": 33.3}, "rev-vdW-DF2 against r²SCAN+rVV10": {"on_each_member's_sign": {"agree": 3, "disagree": 0}, "on_each_pair's_order": {"agree": 2, "disagree": 0, "too_close_to_tell": 1}, "mean_difference": 0.0567, "mean_absolute_difference_as_percent_of_the_mean_size": 17.3, "mean_absolute_difference_in_changes_between_members_as_percent_of_their_mean_size": 41.7}, "RPBE against r²SCAN+rVV10": {"on_each_member's_sign": {"agree": 3, "disagree": 0}, "on_each_pair's_order": {"agree": 1, "disagree": 1, "too_close_to_tell": 1}, "mean_difference": 0.407, "mean_absolute_difference_as_percent_of_the_mean_size": 124.5, "mean_absolute_difference_in_changes_between_members_as_percent_of_their_mean_size": 133.3}}}, {"quantity": "the adsorption energy, in eV", "methods_and_checks": [{"for": ["amorphous InGaZnO₄ with 6.9 OH per nm²", "hydroxylated rutile SnO₂(110), with 4.7 terminal OH and 4.7 bridging OH per nm²"], "about": "Plane-wave PAW DFT on slabs in VASP 6.6.1, with no zero-point terms. A learned potential proposed the structures, r²SCAN+rVV10 converged them, and any other method is a single point on those. This sort of step missed our check against measurements. Against 4 measured apparent activation energies, of silanes with silica's OH and of water with Al–CH₃, with zero-point terms added, r²SCAN+rVV10 was off by 0.27 eV on average (31% of their mean size), and too low in 2. On the same structures the error was 0.26 eV (30%) in HSE06-D3(BJ), 0.28 eV (33%) in rev-vdW-DF2, 0.48 eV (56%) in RPBE. Of 5 differences over 0.3 eV between those cases, r²SCAN+rVV10 had the right sign in 3, and was off by 0.45 eV (55%) on average. One reference was measured in supercritical CO₂, and one is our slope through two measured rates. No barrier of a metal precursor, or on a nitride, was checked. As a rough test of energies, one molecule's ligand exchanges in r²SCAN+rVV10 released this share of a whole cycle's measured heat, which includes the film's condensation: 72% for Al₂O₃. These checks, and any counts of repeated searches, are from calculations in our DFT code, another code. On our DFT code's structures for 81 cases, VASP's barriers and energies differed from that code's by a mean 0.016 eV in r²SCAN+rVV10 (1.4% of their mean size), by 0.009 eV or less in HSE06-D3(BJ) and RPBE (under 1%), and by 0.031 eV in rev-vdW-DF2 (3%). In the 38 quickest of 64 cases that were repeated whole, r²SCAN+rVV10's values differed by a median 0.013 eV (1%). But three of those searches ended with another path or site, and had values up to fourfold, or 1.5 eV, apart. RPBE has no dispersion term, so can put a state that dispersion binds, as it does a large adsorbed molecule, far too high. The methods' agreement is therefore also counted without it."}, {"for": ["α-cristobalite SiO₂(101) with 4.9 single silanols per nm²"], "about": "Plane-wave PAW DFT on slabs in VASP 6.6.1, with no zero-point terms. A learned potential proposed the structures, r²SCAN+rVV10 converged them, and any other method is a single point on those. This sort of step missed our check against measurements. Against 4 measured apparent activation energies, of silanes with silica's OH and of water with Al–CH₃, with zero-point terms added, r²SCAN+rVV10 was off by 0.27 eV on average (31% of their mean size), and too low in 2. On the same structures the error was 0.26 eV (30%) in HSE06-D3(BJ), 0.28 eV (33%) in rev-vdW-DF2, 0.48 eV (56%) in RPBE. Of 5 differences over 0.3 eV between those cases, r²SCAN+rVV10 had the right sign in 3, and was off by 0.45 eV (55%) on average. One reference was measured in supercritical CO₂, and one is our slope through two measured rates. No barrier of a metal precursor, or on a nitride, was checked. As a rough test of energies, one molecule's ligand exchanges in r²SCAN+rVV10 released this share of a whole cycle's measured heat, which includes the film's condensation: 72% for Al₂O₃. These checks, and any counts of repeated searches, are from calculations in our DFT code, another code. On our DFT code's structures for 81 cases, VASP's barriers and energies differed from that code's by a mean 0.016 eV in r²SCAN+rVV10 (1.4% of their mean size), by 0.009 eV or less in HSE06-D3(BJ) and RPBE (under 1%), and by 0.031 eV in rev-vdW-DF2 (3%). In the 38 quickest of 64 cases that were repeated whole, r²SCAN+rVV10's values differed by a median 0.013 eV (1%). But three of those searches ended with another path or site, and had values up to fourfold, or 1.5 eV, apart. RPBE has no dispersion term, so can put a state that dispersion binds, as it does a large adsorbed molecule, far too high. The methods' agreement is therefore also counted without it. A value “on a cluster” is a hybrid's on the slab, corrected to the named method on a cluster that is cut from it, and so isn't independent of that hybrid's."}], "members": [{"member": "amorphous InGaZnO₄ with 6.9 OH per nm²", "note": "Its own record lists a doubt. It lies at whichever site of one amorphous patch its own search chose, so a difference from another member can be that of their sites.", "r²SCAN+rVV10": -1.02, "HSE06-D3(BJ)": -0.8, "rev-vdW-DF2": -0.82, "RPBE": 0.05}, {"member": "hydroxylated rutile SnO₂(110), with 4.7 terminal OH and 4.7 bridging OH per nm²", "note": "Its own record lists a doubt.", "r²SCAN+rVV10": -0.71, "HSE06-D3(BJ)": -0.68, "rev-vdW-DF2": -0.61, "RPBE": -0.14}, {"member": "α-cristobalite SiO₂(101) with 4.9 single silanols per nm²", "note": "Its own record lists a doubt.", "r²SCAN+rVV10": -0.88, "CCSD(T) on a cluster": -0.7, "HSE06-D3(BJ)": -0.75, "rev-vdW-DF2": -0.7, "RPBE": -0.19, "ωB97M-V on a cluster": -0.8}], "agreement": {"margin": 0.03, "all methods but RPBE and CCSD(T) on a cluster and ωB97M-V on a cluster": {"on_each_member's_sign": {"agree": 3, "disagree": 0}, "on_each_pair's_order": {"agree": 3, "disagree": 0}}, "all methods": {"on_each_member's_sign": {"agree": 2, "disagree": 1}, "on_each_pair's_order": {"agree": 1, "disagree": 2}}, "HSE06-D3(BJ) against r²SCAN+rVV10": {"on_each_member's_sign": {"agree": 3, "disagree": 0}, "on_each_pair's_order": {"agree": 3, "disagree": 0}, "mean_difference": 0.127, "mean_absolute_difference_as_percent_of_the_mean_size": 14.6, "mean_absolute_difference_in_changes_between_members_as_percent_of_their_mean_size": 61.3}, "rev-vdW-DF2 against r²SCAN+rVV10": {"on_each_member's_sign": {"agree": 3, "disagree": 0}, "on_each_pair's_order": {"agree": 3, "disagree": 0}, "mean_difference": 0.16, "mean_absolute_difference_as_percent_of_the_mean_size": 18.4, "mean_absolute_difference_in_changes_between_members_as_percent_of_their_mean_size": 32.3}, "RPBE against r²SCAN+rVV10": {"on_each_member's_sign": {"agree": 2, "disagree": 1}, "on_each_pair's_order": {"agree": 1, "disagree": 2}, "mean_difference": 0.777, "mean_absolute_difference_as_percent_of_the_mean_size": 89.3, "mean_absolute_difference_in_changes_between_members_as_percent_of_their_mean_size": 161.3}}}, {"quantity": "the reaction energy, in eV", "methods_and_checks": [{"for": ["amorphous InGaZnO₄ with 6.9 OH per nm²", "hydroxylated rutile SnO₂(110), with 4.7 terminal OH and 4.7 bridging OH per nm²"], "about": "Plane-wave PAW DFT on slabs in VASP 6.6.1, with no zero-point terms. A learned potential proposed the structures, r²SCAN+rVV10 converged them, and any other method is a single point on those. This sort of step missed our check against measurements. Against 4 measured apparent activation energies, of silanes with silica's OH and of water with Al–CH₃, with zero-point terms added, r²SCAN+rVV10 was off by 0.27 eV on average (31% of their mean size), and too low in 2. On the same structures the error was 0.26 eV (30%) in HSE06-D3(BJ), 0.28 eV (33%) in rev-vdW-DF2, 0.48 eV (56%) in RPBE. Of 5 differences over 0.3 eV between those cases, r²SCAN+rVV10 had the right sign in 3, and was off by 0.45 eV (55%) on average. One reference was measured in supercritical CO₂, and one is our slope through two measured rates. No barrier of a metal precursor, or on a nitride, was checked. As a rough test of energies, one molecule's ligand exchanges in r²SCAN+rVV10 released this share of a whole cycle's measured heat, which includes the film's condensation: 72% for Al₂O₃. These checks, and any counts of repeated searches, are from calculations in our DFT code, another code. On our DFT code's structures for 81 cases, VASP's barriers and energies differed from that code's by a mean 0.016 eV in r²SCAN+rVV10 (1.4% of their mean size), by 0.009 eV or less in HSE06-D3(BJ) and RPBE (under 1%), and by 0.031 eV in rev-vdW-DF2 (3%). In the 38 quickest of 64 cases that were repeated whole, r²SCAN+rVV10's values differed by a median 0.013 eV (1%). But three of those searches ended with another path or site, and had values up to fourfold, or 1.5 eV, apart. RPBE has no dispersion term, so can put a state that dispersion binds, as it does a large adsorbed molecule, far too high. The methods' agreement is therefore also counted without it."}, {"for": ["α-cristobalite SiO₂(101) with 4.9 single silanols per nm²"], "about": "Plane-wave PAW DFT on slabs in VASP 6.6.1, with no zero-point terms. A learned potential proposed the structures, r²SCAN+rVV10 converged them, and any other method is a single point on those. This sort of step missed our check against measurements. Against 4 measured apparent activation energies, of silanes with silica's OH and of water with Al–CH₃, with zero-point terms added, r²SCAN+rVV10 was off by 0.27 eV on average (31% of their mean size), and too low in 2. On the same structures the error was 0.26 eV (30%) in HSE06-D3(BJ), 0.28 eV (33%) in rev-vdW-DF2, 0.48 eV (56%) in RPBE. Of 5 differences over 0.3 eV between those cases, r²SCAN+rVV10 had the right sign in 3, and was off by 0.45 eV (55%) on average. One reference was measured in supercritical CO₂, and one is our slope through two measured rates. No barrier of a metal precursor, or on a nitride, was checked. As a rough test of energies, one molecule's ligand exchanges in r²SCAN+rVV10 released this share of a whole cycle's measured heat, which includes the film's condensation: 72% for Al₂O₃. These checks, and any counts of repeated searches, are from calculations in our DFT code, another code. On our DFT code's structures for 81 cases, VASP's barriers and energies differed from that code's by a mean 0.016 eV in r²SCAN+rVV10 (1.4% of their mean size), by 0.009 eV or less in HSE06-D3(BJ) and RPBE (under 1%), and by 0.031 eV in rev-vdW-DF2 (3%). In the 38 quickest of 64 cases that were repeated whole, r²SCAN+rVV10's values differed by a median 0.013 eV (1%). But three of those searches ended with another path or site, and had values up to fourfold, or 1.5 eV, apart. RPBE has no dispersion term, so can put a state that dispersion binds, as it does a large adsorbed molecule, far too high. The methods' agreement is therefore also counted without it. A value “on a cluster” is a hybrid's on the slab, corrected to the named method on a cluster that is cut from it, and so isn't independent of that hybrid's."}], "members": [{"member": "amorphous InGaZnO₄ with 6.9 OH per nm²", "note": "Its own record lists a doubt. In RPBE another of its products lies lower. It lies at whichever site of one amorphous patch its own search chose, so a difference from another member can be that of their sites.", "r²SCAN+rVV10": 0.33, "HSE06-D3(BJ)": 0.58, "rev-vdW-DF2": 0.41, "RPBE": 0.49}, {"member": "hydroxylated rutile SnO₂(110), with 4.7 terminal OH and 4.7 bridging OH per nm²", "note": "Its own record lists a doubt.", "r²SCAN+rVV10": 0.52, "HSE06-D3(BJ)": 0.75, "rev-vdW-DF2": 0.64, "RPBE": 0.52}, {"member": "α-cristobalite SiO₂(101) with 4.9 single silanols per nm²", "note": "Its own record lists a doubt.", "r²SCAN+rVV10": 0.61, "CCSD(T) on a cluster": 0.7, "HSE06-D3(BJ)": 0.83, "rev-vdW-DF2": 0.66, "RPBE": 0.63, "ωB97M-V on a cluster": 0.72}], "agreement": {"margin": 0.03, "all methods but RPBE and CCSD(T) on a cluster and ωB97M-V on a cluster": {"on_each_member's_sign": {"agree": 3, "disagree": 0}, "on_each_pair's_order": {"agree": 2, "disagree": 0, "too_close_to_tell": 1}}, "all methods": {"on_each_member's_sign": {"agree": 3, "disagree": 0}, "on_each_pair's_order": {"agree": 1, "disagree": 0, "too_close_to_tell": 2}}, "HSE06-D3(BJ) against r²SCAN+rVV10": {"on_each_member's_sign": {"agree": 3, "disagree": 0}, "on_each_pair's_order": {"agree": 3, "disagree": 0}, "mean_difference": 0.233, "mean_absolute_difference_as_percent_of_the_mean_size": 47.9, "mean_absolute_difference_in_changes_between_members_as_percent_of_their_mean_size": 10.7}, "rev-vdW-DF2 against r²SCAN+rVV10": {"on_each_member's_sign": {"agree": 3, "disagree": 0}, "on_each_pair's_order": {"agree": 2, "disagree": 0, "too_close_to_tell": 1}, "mean_difference": 0.0833, "mean_absolute_difference_as_percent_of_the_mean_size": 17.1, "mean_absolute_difference_in_changes_between_members_as_percent_of_their_mean_size": 25.0}, "RPBE against r²SCAN+rVV10": {"on_each_member's_sign": {"agree": 3, "disagree": 0}, "on_each_pair's_order": {"agree": 2, "disagree": 0, "too_close_to_tell": 1}, "mean_difference": 0.06, "mean_absolute_difference_as_percent_of_the_mean_size": 12.3, "mean_absolute_difference_in_changes_between_members_as_percent_of_their_mean_size": 57.1}}}]}